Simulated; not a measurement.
{"material": "amorphous Al₇₆Si₂₄ oxynitride with 48% N", "nominal_atomic_percent": {"Al": 32.95, "N": 27.19, "O": 29.45, "Si": 10.41}, "how_its_cells_were_made": "The learned potential PET-MAD-S 1.6 cooled 6 melts of about 102 atoms (starting temperature 3900 to 4100 K) at 85 to 91 K/ps, with its pressure corrected to DFT's, to 45% of their starting temperature, and then to 300 K in a few ps. VASP, in r²SCAN+rVV10 without spin, then relaxed each glass's atoms and volume at 0 K. Springs kept the hot anions from pairing. So fast a quench leaves more disorder than a real glass has, and the composition may really crystallise or unmix.", "cell": "Number 3 of 6. One cell's values scatter about the glass's.", "atoms_in_the_cell": {"Al": 33, "N": 27, "O": 29, "Si": 10}, "structure": {"method": "A learned potential's quench, last relaxed in r²SCAN+rVV10 by our DFT code.", "cubic_cell_side_angstrom": 10.306, "positions_angstrom": {"Al": [[6.17, 5.68, 2.53], [2.94, 7.72, 8.86], [2.61, 4.91, 7.95], [0.16, 2.39, 5.04], [9.94, 9.36, 2.66], [10.17, 3.96, 7.47], [2.02, 2.17, 2.54], [3.12, 2.39, 9.39], [8.16, 7.21, 1.24], [0.96, 3.81, 0.27], [4.9, 5.72, 9.99], [5.9, 2.6, 0.11], [7.04, 6.33, 6.35], [7.4, 7.98, 8.97], [4.52, 3.33, 4.44], [8.87, 2.78, 9.5], [2.38, 9.15, 1.84], [7.28, 0.01, 0.58], [9.97, 0.65, 7.5], [7.26, 3.66, 4.88], [0.84, 8.84, 9.66], [10.21, 5.87, 9.42], [4.42, 0.99, 1.39], [2.12, 4.62, 4.93], [6.36, 1.75, 3.0], [7.5, 9.28, 6.13], [3.83, 3.88, 1.87], [0.49, 6.25, 2.54], [5.52, 3.7, 7.78], [7.08, 0.83, 8.25], [7.36, 5.18, 9.81], [1.56, 9.39, 5.21], [9.27, 2.06, 2.31]], "N": [[8.83, 0.26, 1.65], [5.72, 9.83, 6.13], [10.08, 2.31, 0.55], [0.6, 5.38, 4.13], [5.97, 0.14, 2.06], [4.49, 5.65, 1.53], [2.55, 3.08, 0.78], [5.35, 7.05, 5.91], [5.9, 2.12, 4.78], [5.23, 2.65, 1.85], [9.92, 5.72, 6.81], [7.4, 1.71, 9.88], [4.16, 8.41, 2.12], [5.83, 4.17, 9.56], [8.84, 4.55, 9.14], [9.35, 7.55, 2.59], [10.05, 10.19, 9.17], [0.88, 0.72, 6.05], [5.81, 4.74, 4.04], [2.99, 3.47, 3.49], [0.42, 1.94, 3.32], [6.57, 7.45, 3.08], [1.45, 3.3, 6.16], [1.12, 4.43, 8.86], [9.04, 3.57, 5.44], [8.15, 6.14, 4.83], [1.04, 7.34, 8.63]], "O": [[2.57, 8.81, 10.2], [6.59, 4.58, 6.67], [2.87, 0.61, 2.06], [0.67, 9.57, 1.1], [3.65, 1.54, 5.99], [0.3, 5.37, 0.96], [7.83, 2.71, 3.05], [9.59, 2.31, 7.95], [2.18, 1.48, 8.27], [3.53, 6.08, 9.04], [8.84, 7.26, 9.89], [1.99, 7.15, 2.06], [3.26, 8.98, 5.32], [1.2, 9.31, 3.48], [4.54, 1.43, 9.96], [3.95, 4.53, 5.7], [3.77, 3.56, 8.13], [7.63, 7.82, 7.21], [6.9, 9.65, 9.15], [8.28, 8.98, 4.58], [3.97, 8.53, 7.78], [3.55, 6.31, 3.95], [6.95, 8.48, 0.9], [0.6, 8.2, 6.04], [8.26, 0.3, 6.99], [2.21, 6.04, 6.59], [7.43, 5.57, 1.28], [5.89, 1.92, 7.42], [6.32, 6.63, 9.34]], "Si": [[3.56, 6.86, 2.4], [2.12, 1.79, 6.67], [8.11, 7.51, 3.87], [4.75, 5.81, 4.97], [0.81, 6.9, 6.94], [10.03, 0.57, 0.39], [4.51, 8.56, 6.26], [5.25, 1.14, 6.03], [9.58, 5.23, 5.2], [5.81, 8.71, 2.19]]}}, "density": {"method": "The volume that VASP's r²SCAN+rVV10 gave after the learned potential's quench.", "known_error": "It was 4% from the measured density (root mean square) in 45 oxide glasses and dense films.", "g_per_cm3": 3.05}, "thermal_conductivity": {"method": "Calculated by the harmonic theory of Allen and Feldman, in r²SCAN+rVV10 without spin, by our plane-wave PAW DFT code. That relaxed the cell's atoms again at its volume, to 0.003 eV/Å, and found its force constants by perturbation theory, at 500 eV and Γ. They were interpolated to 4×4×4 wavevectors, with the long-ranged forces of the Born charges. A mode's diffusivity sums its couplings to the others by the heat flux, and we gave that sum's delta function a Gaussian's standard deviation of 1.7 meV, which is four spacings of the lower half of the modes. The modes have Bose–Einstein statistics, and the structure is frozen at every temperature. Anharmonicity, the long free paths of sound waves, any electrons' heat and a film's interfaces are left out.", "known_error": "It usually reads low, and it failed its check on films. For about 55 bulk oxide glasses at room temperature, it gave a median 0.8 of the measured value, and 0.65 to 1.1 for eight in ten. About a quarter of those were measured as diffusivities, which we multiplied by our own heat capacities. For 19 oxide and nitride films the median was 0.8 too, but that range was 0.5 to 1.6, and it predicted the changes between one laboratory's films no better than assuming none. In–Zn and In–Ga–Zn oxides read 0.45 to 0.75, and no oxide of Hf or Zr could be checked. Other temperatures are nearly unchecked, and the cold values can be much lower still, as Si₃N₄'s was at 100 K.", "cautions": ["Some of these results are doubtful; see the notes after them."], "at_300_k_w_per_m_k": 1.42, "along_x_y_and_z_at_300_k_w_per_m_k": [1.46, 1.47, 1.33], "by_temperature_w_per_m_k": {"100 K": 0.529, "150 K": 0.852, "200 K": 1.1, "250 K": 1.28, "300 K": 1.42, "400 K": 1.6, "500 K": 1.7, "600 K": 1.76}, "notes_on_the_results": {"cautions": ["In this cell, halving or doubling the Gaussian changes the value at 100 K by 11%."]}}, "dielectric_response": {"method": "Perturbation theory in r²SCAN+rVV10 by our DFT code, on a shifted 2×2×2 mesh, with the ions' part from the harmonic modes at Γ. One soft mode can dominate that part in a cell.", "known_error": "These weren't themselves checked against measurements. In 356 oxide cells both constants were a median 2% above those of a method in VASP, whose static constant erred by about 25% against measured oxides. That one was 1.6 to 1.8 times too high for five of nine films with much La or Zr, and only 0.4 to 0.6 of the four highest measured constants, those of Nb₂O₅, SrTa₂O₆, LaLuO₃ and a bismuth borate.", "electronic_dielectric_constant": 3.43, "static_dielectric_constant": 9.55, "mean_born_charges_e": {"Al": 2.72, "N": -2.32, "O": -1.99, "Si": 3.08}}, "run_times": ["r²SCAN+rVV10 relaxation, perturbation theory with a field and Allen–Feldman sums in our DFT code (99 atoms): 353 s on 16 vCPUs (AMD EPYC)."]}